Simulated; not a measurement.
{"formula": "YScAu4Al2", "space_group": "R-3m", "property": "electric field gradients and quadrupole couplings", "method": {"name": "r²SCAN", "program": "dft", "known_error": "These runs use's own PAW data, which differ from the ground state's."}, "notes": ["The gradients are for atoms at rest. Vzz is the tensor's principal value of largest size. A coupling is the size of eQVzz/h, for the isotope's tabulated quadrupole moment Q (Stone, IAEA, INDC(NDS)-0833, 2021). A site's number counts its element's sites in the structure's order.", "Spin–orbit coupling is left out, which can move the gradients at and beside Au. In our tests it moved some heavy elements' by next to nothing, and Bi's in Bi₂Se₃ by over half."], "caution": "Some of these results are doubtful; see the notes after them.", "structure": {"cell": {"a": 4.565, "c": 24.975}, "sites": [["Y", "3a", 0, 0, 0], ["Sc", "3b", 0, 0, 0.5], ["Au", "6c", 0, 0, 0.1233], ["Au", "6c", 0, 0, 0.3901], ["Al", "6c", 0, 0, 0.2434]], "relaxed_in": "r²SCAN", "starting_structure": "a calculated one from the Alexandria database"}, "values": {"sites": {"Y": {"Vzz_1e21_V_per_m2": -1.19, "asymmetry": 0.0}, "Sc": {"Vzz_1e21_V_per_m2": -0.52, "asymmetry": 0.0, "isotope": "45Sc", "quadrupole_coupling_size_MHz": 2.75, "highest_NQR_line_MHz": 0.589}, "Au1": {"Vzz_1e21_V_per_m2": 5.05, "asymmetry": 0.0, "Vzz_axis": "along c (along its bonds to Al and Y)", "isotope": "197Au", "quadrupole_coupling_size_MHz": 66.8, "highest_NQR_line_MHz": 33.4}, "Au2": {"Vzz_1e21_V_per_m2": 17.4, "asymmetry": 0.0, "Vzz_axis": "along c (towards a neighbouring Sc)", "isotope": "197Au", "quadrupole_coupling_size_MHz": 230, "highest_NQR_line_MHz": 115}, "Al": {"Vzz_1e21_V_per_m2": 1.66, "asymmetry": 0.0, "isotope": "27Al", "quadrupole_coupling_size_MHz": 5.9, "highest_NQR_line_MHz": 1.77}}}, "ground_state": {"method": "r²SCAN", "program": "dft", "energy_above_hull_meV_per_atom": 71, "magnetic_order": "none"}, "notes_on_the_results": {"notes": ["By Löwdin's projections in the DFT code, Au1's d orbitals hold 9.61 electrons, and dxy + dx²−y² − (dxz + dyz)/2 − dz² is −0.02, with z along the axis of Vzz; Au2's d orbitals hold 9.60 electrons, and dxy + dx²−y² − (dxz + dyz)/2 − dz² is −0.01, with z along the axis of Vzz. These counts move charge from anions to cations, so they compare only between sites with like neighbours, and to about 0.03 electron. A positive imbalance makes Vzz more positive, but uneven p orbitals, which aren't counted, often outweigh it.", "The gradient at Au1 and Au2 is less sure than the known error says. Those of linear gold(I) were 11 to 38% too small, and those of square-planar gold(III) up to 1.9 mm/s off, most of all where the measured one is near zero.", "At Y, Sc and Al, a coarser mesh of k-points may change the gradient by up to a quarter, or by 0.04 × 10²¹ V/m² where it is small."]}, "run_times": {"this_property": ["r²SCAN single point with electric field gradients (8 atoms, 2,916 k-points): 4.3 min on 4 vCPUs (Intel Xeon).", "r²SCAN single point with electric field gradients on a coarser k-mesh as a check (8 atoms, 1,372 k-points): 40 s on 4 vCPUs (Intel Xeon).", "r²SCAN single point (8 atoms, 722 k-points): 19 s on 4 vCPUs (Intel Xeon).", "Together these used 21 vCPU-minutes."]}}